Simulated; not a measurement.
{"formula": "LaZrBi3", "space_group": "Pbcm", "property": "orbital make-up of the electronic states", "method": {"name": "r²SCAN+rVV10, with Löwdin's projections of the states", "program": "our DFT code", "known_error": "In our tests on 61 crystals, our DFT code and VASP agreed within 0.05 eV on a centre and 1 point on a share nine times in ten, but another choice of orbitals often changes a share by 10 to 60% of itself, and typically moves a centre by 0.1 eV, or by 0.3 for an early metal's d and 0.7 for a metal's p."}, "notes": ["Our DFT code projects the states on free atoms' orbitals, made orthogonal by Löwdin's method, and our own script averages over energy, so counts and shares are approximate.", "A shell's centre is the mean energy of the middle 80% of its filled states, over all its element's atoms, and its marks are the means around their 10% and 90% points. Its count includes its share of the bonds, so a formally empty shell has one too.", "Energies are from the Fermi level, and states are counted down to −12 eV, or −17 for La 5d, Zr 4d, Bi 6s and Bi 6p. A shell may have gaps between its marks, so its centre is a mean and needn't be a level. Weight in a distant band can pull a mark far out, and the centre too.", "Densities of states are of both spins, and are converged to about 5%, except beside narrow peaks and in dips. Those at the Fermi level are averaged over about 0.1 eV, so beside a steep edge they take in its tail.", "The rest of the states lies in shells that aren't named, such as most elements' outer s, or in no orbital, as between the atoms. Most metals' empty p shells aren't projected on, so their neighbours' counts and shares take in part of that weight.", "The d shell of La is wide enough to take in part of the neighbours' states, so its weight in the filled states and at the Fermi level can be too high.", "The f shell of La is empty in the free atom, so its count is mixed in from other states, and its weight in the filled states and at the Fermi level depends much on the projection.", "These states are calculated without spin–orbit coupling, which would split Bi 6p."], "structure": {"cell": {"a": 13.969, "b": 6.637, "c": 6.543}, "sites": [["La", "4d", 0.1832, 0.013, 0.25], ["Zr", "4c", 0.5893, 0.25, 0], ["Bi", "4c", 0.9967, 0.25, 0], ["Bi", "4d", 0.2638, 0.5155, 0.25], ["Bi", "4d", 0.4213, 0.1197, 0.25]], "relaxed_in": "r²SCAN+rVV10", "starting_structure": "a calculated one from the Alexandria database"}, "values": {"filled_shells": {"La 5d": {"electrons_per_atom": 2.1, "centre_eV": null, "lower_mark_eV": null, "upper_mark_eV": -0.6}, "La 4f": {"electrons_per_atom": 0.2, "centre_eV": -1.46, "lower_mark_eV": -4.4, "upper_mark_eV": -0.2}, "Zr 4d": {"electrons_per_atom": 3.1, "centre_eV": -1.81, "lower_mark_eV": null, "upper_mark_eV": -0.4}, "Bi 6s": {"electrons_per_atom": 1.7, "centre_eV": -10.75, "lower_mark_eV": -11.7, "upper_mark_eV": -8.3}, "Bi 6p": {"electrons_per_atom": 3.4, "centre_eV": -2.34, "lower_mark_eV": -4.1, "upper_mark_eV": -0.9}}, "states_at_the_fermi_level_per_eV_per_atom": 0.41, "mean_states_per_eV_per_atom_in_ranges_from_the_fermi_level": {"−1.5 to 0 eV": 0.7, "−0.3 to 0 eV": 0.49, "0 to 0.3 eV": 0.37, "0 to 1.5 eV": 0.6}, "shares_at_the_fermi_level_percent": {"Bi 6p": 44, "Zr 4d": 30, "La 5d": 16, "La 4f": 4, "Bi 6s": 3, "the rest": 3}, "states_at_the_fermi_level_per_eV_per_atom_of_its_element": {"La 5d": 0.33, "La 4f": 0.076, "Zr 4d": 0.61, "Bi 6s": 0.02, "Bi 6p": 0.3}}, "ground_state": {"method": "r²SCAN+rVV10", "program": "our DFT code", "energy_above_hull_meV_per_atom": 49, "magnetic_order": "none"}, "notes_on_the_results": {"notes": ["Part of La 5d lies far down, among the s bands, which pull its lower mark down to −8.0 eV, and can pull its centre too, which comes out at −2.20 eV, so neither is given as a value.", "Part of Zr 4d lies far down, among the s bands, which pull its lower mark down to −5.9 eV, so that isn't given as a value.", "Within 1.5 eV of the Fermi level the density of states, per eV and atom and averaged over about 0.1 eV, is highest (1.07) at −1.05 eV. Within 1.5 eV of the Fermi level it is lowest (0.33) at +0.40 eV."]}, "run_times": {"this_property": ["Our DFT code, r²SCAN+rVV10 single point with density of states (20 atoms, 108 k-points, 500-point k-mesh for the density of states): 2.7 min on 16 vCPUs (Intel Xeon)."]}}